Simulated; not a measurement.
{"formula": "MgFeNpO6", "space_group": "P-31c", "property": "band gap", "method": {"name": "HSE06, without phonons or spin–orbit coupling, but for the values that name the coupling", "program": "dft", "known_error": "In our tests on 44 magnetic insulators of 3d metals, HSE06 missed the measured gap, mostly an edge of absorption, by 0.7 eV on average, and was usually too wide."}, "notes": ["Whether the gap is direct is judged in the zone of the magnetic cell, which is twice as large as the crystal's primitive cell and folds its bands.", "Excitations within a partly filled d shell can absorb light far below this gap.", "That is with the moments along c, and is only an estimate, since a magnet's band edges may be other states in the two methods.", "The remaining notes are on the crystal's structure and ground state.", "r²SCAN+U can choose the wrong magnetic order, or give one to a crystal that really has none."], "caution": "The crystal's structure or ground state is in some doubt; see the notes after the results.", "values": {"band_gap_eV": 2.66, "gap_type": "indirect, but nearly direct", "least_direct_gap_eV": 2.67, "band_gap_with_spin_orbit_eV": 2.49, "sizes_of_the_largest_moments_within_atomic_spheres_μB": {"Fe": 4.1}}, "structure": {"cell": {"a": 5.206, "c": 8.779}, "sites": [["Mg", "2c", "1/3", "2/3", 0.25], ["Fe", "2b", 0, 0, 0], ["Np", "2d", "2/3", "1/3", 0.25], ["O", "12i", 0.0091, 0.335, 0.6284]], "relaxed_in": "r²SCAN+U (U = 2.5 eV on Fe)", "starting_structure": "a calculated one from the Alexandria database"}, "ground_state": {"method": "r²SCAN+U", "program": "dft", "energy_above_hull_meV_per_atom": 146, "band_gap_eV": 1.04, "band_gap_with_spin_orbit_eV": 0.88, "magnetic_order": "antiferromagnetic"}, "notes_on_the_results": {"notes": ["The gap with spin–orbit coupling is HSE06's, less the 0.17 eV that the coupling takes from the gap in r²SCAN+U on this structure.", "The remaining notes are on the crystal's structure and ground state.", "The ground state's band edges weren't searched for again with spin–orbit coupling, so its gap with that may be too wide."]}, "run_times": {"this_property": ["HSE06 single point with band energies (36 atoms, 16 k-points, bands at 5 k-points, spin-polarised): 18 min on 16 vCPUs (Intel Xeon)."]}}